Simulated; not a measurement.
{"formula": "Ba5Nb2O10", "space_group": "Cmc2_1", "property": "dielectric response", "method": {"name": "r²SCAN perturbation theory, at 0 K", "program": "dft", "known_error": "In our tests against measurements, in r²SCAN, electronic permittivities under 5, in transition metals' compounds, were typically 10% off (4 crystals)."}, "notes": ["The indices and the reflectance, at normal incidence, hold well below the gap and above the vibrations, and the polarisability is by Clausius and Mossotti's relation. A single permittivity is a mean over directions, and the single index and the reflectance follow from the mean electronic permittivity. The principal indices are listed lowest first, and the birefringence is their spread.", "Tensors have x along a and y in the plane of a and b, and a Born tensor is that of the atom at its site's listed position, with a row for each direction of the field. An element's sites are numbered in the structure's order.", "The listed frequencies are harmonic, at Γ and transverse, with each degenerate set given once, and a negative one is imaginary. Stability away from Γ wasn't calculated.", "The remaining notes are on the crystal's structure and ground state.", "In a wide-gap oxide of Ti, V, Nb, Ta, Mo or W, the gap in r²SCAN is typically 0 to 15% below the measured edge of absorption, by our tests."], "structure": {"cell": {"a": 6.045, "b": 10.602, "c": 18.196}, "sites": [["Ba", "4a", 0, -0.0048, 0], ["Ba", "4a", 0, 0.0039, 0.2698], ["Ba", "4a", 0, 0.3111, 0.6572], ["Ba", "4a", 0, 0.3244, 0.8837], ["Ba", "4a", 0, 0.3476, 0.1123], ["Nb", "4a", 0, 0.3408, 0.4664], ["Nb", "4a", 0, 0.3357, 0.3053], ["O", "4a", 0, 0.071, 0.6358], ["O", "4a", 0, 0.1931, 0.397], ["O", "4a", 0, 0.477, 0.2432], ["O", "4a", 0, 0.5127, 0.503], ["O", "8b", 0.2218, 0.4071, 0.3807], ["O", "8b", 0.2289, 0.2373, 0.2602], ["O", "8b", 0.2398, 0.2848, 0.5247]], "relaxed_in": "r²SCAN", "starting_structure": "a calculated one from the Materials Project"}, "values": {"static_permittivity": null, "electronic_permittivity": 4.06, "ionic_permittivity": null, "refractive_index": 2.02, "principal_refractive_indices": [1.988, 2.007, 2.05], "birefringence": 0.062, "reflectance_below_the_gap": 0.113, "electronic_polarisability_Å3_per_formula_unit": 35.1, "static_permittivity_tensor": null, "electronic_permittivity_tensor": [[3.95, 0, 0], [0, 4.03, 0], [0, 0, 4.2]], "born_charges_e": [{"site": "Ba1", "mean": 2.72, "tensor": [[2.65, 0, 0], [0, 2.71, -0.13], [0, -0.27, 2.79]]}, {"site": "Ba2", "mean": 2.72, "tensor": [[2.58, 0, 0], [0, 2.81, 0.18], [0, 0.28, 2.77]]}, {"site": "Ba3", "mean": 3.02, "tensor": [[2.39, 0, 0], [0, 2.94, 0.08], [0, 0.26, 3.72]]}, {"site": "Ba4", "mean": 2.7, "tensor": [[3.0, 0, 0], [0, 2.93, 0.37], [0, 0.15, 2.19]]}, {"site": "Ba5", "mean": 3.01, "tensor": [[2.76, 0, 0], [0, 2.48, -0.1], [0, 0.18, 3.8]]}, {"site": "Nb1", "mean": 5.35, "tensor": [[4.89, 0, 0], [0, 5.23, 0.23], [0, 0.29, 5.93]]}, {"site": "Nb2", "mean": 5.3, "tensor": [[5.25, 0, 0], [0, 4.82, 0.27], [0, 0.45, 5.84]]}, {"site": "O1", "mean": -2.61, "tensor": [[-2.03, 0, 0], [0, -2.5, -0.06], [0, -0.11, -3.28]]}, {"site": "O2", "mean": -2.44, "tensor": [[-1.59, 0, 0], [0, -2.94, -0.15], [0, -0.26, -2.78]]}, {"site": "O3", "mean": -2.37, "tensor": [[-1.48, 0, 0], [0, -2.99, 1.18], [0, 1.03, -2.65]]}, {"site": "O4", "mean": -2.56, "tensor": [[-1.55, 0, 0], [0, -3.69, -0.97], [0, -1.06, -2.43]]}, {"site": "O5", "mean": -2.48, "tensor": [[-2.63, -0.53, -0.04], [-0.54, -1.88, -0.09], [-0.1, -0.1, -2.94]]}, {"site": "O6", "mean": -2.51, "tensor": [[-2.91, 0.9, 0.89], [0.79, -2.18, -0.48], [0.9, -0.62, -2.43]]}, {"site": "O7", "mean": -2.43, "tensor": [[-2.9, 0.56, -0.99], [0.59, -1.84, 0.64], [-0.98, 0.54, -2.57]]}], "infrared_active_frequencies_cm-1": [-72, -9, 39, 45, 53, 65, 66, 70, 74, 75, 79, 85, 88, 90, 92, 94, 99, 105, 107, 113, 113, 115, 115, 119, 120, 123, 125, 125, 127, 130, 136, 147, 164, 167, 178, 185, 189, 193, 198, 201, 239, 240, 282, 284, 293, 295, 298, 312, 318, 322, 326, 339, 342, 346, 354, 362, 379, 387, 410, 413, 419, 420, 449, 450, 451, 530, 561, 564, 579, 581, 588, 615, 619, 633, 639, 745, 774, 788, 790], "permittivity_that_each_adds": null, "other_optical_frequencies_cm-1": [-77, -16, 39, 52, 80, 89, 108, 112, 127, 139, 165, 173, 192, 289, 295, 342, 410, 451, 582, 614], "highest_polar_longitudinal_frequency_cm-1": 790}, "ground_state": {"method": "r²SCAN", "program": "dft", "energy_above_hull_meV_per_atom": 17, "magnetic_order": "none"}, "notes_on_the_results": {"notes": ["The static permittivity is too unsure to count as a result. A vibration at Γ is imaginary, at 77i cm⁻¹, so in r²SCAN the crystal would distort, unless zero-point motion or heat holds it. The ions' response holds only at a minimum. Moving the atoms along the vibration at 77i cm⁻¹ would lower the space group to P2_1. From the electrons and the real vibrations alone, the static permittivity would be 19.8 along a, 23.3 along b and 20.3 along c, with a mean of 21.1. That leaves out a polar vibration that came out imaginary or at zero, so a real crystal's value may be far higher for a field along that vibration's dipole.", "The lowest optical vibration's kinetic energy is 61% O and 38% Ba, and the highest one's 94% O.", "By site, the lowest vibration's kinetic energy is 50% O1 and 34% Ba5."]}, "run_times": {"this_property": ["r²SCAN DFPT Γ-point phonons, permittivity and Born charges with their ground state (34 atoms, 24 k-points, further k-points of its own for the field's response): 42 min on 4 vCPUs (AMD EPYC 7R13)."]}}